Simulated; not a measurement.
{"formula": "LaB6", "space_group": "Pm-3m", "property": "relaxed structure and ground state", "method": {"name": "vdW-DF-cx", "program": "VASP 6.6.1", "in_general": "The crystal is relaxed with density functional theory in VASP, a plane-wave PAW code, using vdW-DF-cx, a nonlocal van der Waals functional, with spin. DFT starts from a learned potential's guess (PET-MAD or PET-OMat) where that lies near the starting structure, and from the starting structure too where the guess goes far. A few collinear magnetic orders are tried wherever a moment survives, and the relaxation keeps the starting symmetry unless such an order lowers it. All this is at 0 K, for perfectly ordered crystals, without zero-point energy, spin–orbit coupling or a Hubbard U. VASP gives the energies, forces and stresses, and our own optimiser moves the atoms and the cell, with the stress corrected for the finite cutoff."}, "structure": {"cell": {"a": 4.147}, "sites": [["La", "1a", 0, 0, 0], ["B", "6f", 0.1992, 0.5, 0.5]], "relaxed_in": "vdW-DF-cx", "starting_structure": "a measured one from the Crystallography Open Database", "before_relaxation": {"space_group": "Pm-3m", "cell": {"a": 4.157}, "sites": [["La", "1a", 0, 0, 0], ["B", "6f", 0.1985, 0.5, 0.5]]}}, "values": {"volume_Å3_per_atom": 10.18, "density_g_per_cm3": 4.75, "formation_energy_eV_per_atom": -0.575, "band_gap_eV": 0.0, "magnetic_order": "none"}, "measured": ["Measured at an unlisted temperature: a = 4.157 Å (source paper unknown; COD 2104747). The relaxed volume is 0.7% smaller. In the measured cell, the relaxed fractional coordinates put every atom within 0.01 Å of its measured place."], "notes_on_the_results": {"notes": ["Relaxed LaB₆: space group Pm-3m, 7 atoms in the primitive cell, 10.18 Å³ per atom, 4.75 g/cm³", "Neighbours: La has 24 B at 3.05 Å. B has 5 B (1 at 1.65 and 4 at 1.76 Å) and 4 La at 3.05 Å.", "Formation energy: −0.575 eV per atom, from double hcp La (space group P6_3/mmc) and α-rhombohedral B (space group R-3m).", "Magnetism: no moments survive from a start with parallel spins.", "Band gap (vdW-DF-cx): none, so it is a metal. The density of states at the Fermi level, averaged over about 0.1 eV, is 0.13 per eV per atom."]}, "run_times": {"this_calculation": ["VASP, vdW-DF-cx single point, 2 runs (7 atoms): 21 s (54 k-points, spin-polarised, light settings) and 27 s (686 k-points) on 16 vCPUs (AMD EPYC).", "The learned potential PET-OMat, finite-difference Hessian to precondition DFT's relaxation (7 atoms): 15 s on 4 vCPUs (AMD EPYC).", "VASP, vdW-DF-cx relaxation (7 atoms, 256 k-points, 4 steps): 38 s on 16 vCPUs (AMD EPYC).", "VASP, vdW-DF-cx single point with band energies (7 atoms, 686 k-points, bands at 78 k-points): 35 s on 16 vCPUs (Intel Xeon).", "Together these used 33 vCPU-minutes."]}}